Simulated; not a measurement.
{"conductor": "TaN (WC type)", "space_group": "P-6m2 (187)", "shape": "a free-standing (0001) film with both faces ending in Ta", "atoms_in_the_bare_cut's_repeat": "Ta7N6", "nominal_thickness_nm_at_r²SCAN's_lattice": 1.88, "series": ["The (0001) films of TaN (WC type) with both faces ending in Ta", "Conductors' bare films of about 1.8 nm in thickness"], "about": "The ballistic conductance counts the channels that are open along the current, with the atoms at rest. It's the most that this perfect periodic structure could pass, with ideal contacts, and isn't a resistivity: a real line conducts far less once it's longer than a mean free path, and roughness can scatter its surface's states most.", "method": "Plane-wave PAW DFT in VASP, in r²SCAN, PBEsol, RPBE and PBEsol+SOC, at 450 eV, with the datasets N and Ta_pv, about 15 Å of vacuum and no dipole correction. The structure is r²SCAN's, and in PBEsol and RPBE it's scaled evenly to that method's own bulk volume, without being relaxed again. PBEsol+SOC adds spin–orbit coupling to PBEsol's converged potential, without further self-consistency. The self-consistent run, which gives the work function, has a Gaussian smearing of 0.06 eV, and k-points that span 60 Å or more. In its fixed potential we took the bands and their slopes at 154 k-points in r²SCAN. Our own script then continued each level linearly across its cell of that mesh, found the chemical potential at 300 K, and averaged the number of open channels over the electrons' energies. The bulk's values are calculated likewise, along the same direction. The nominal thickness is that of a layer that holds the conductor's atoms at the bulk's mean volume for an atom. The excess energy is at 0 K, over as much of the bulk crystal as its atoms make, with the rest as Ta metal. That is a lower bound, as the conductor may form a richer compound before it can stand beside that element. 1 fΩ m² is 10⁻¹⁵ Ω m², and one quantum is 77.5 µS.", "structure_found_by": "It's a flat cut through the crystal. It keeps r²SCAN's bulk lattice along its plane, in the shortest repeat. PBEsol relaxed all its atoms, both as cut and from a shaken start with no symmetry. The shaken one ended no lower, to within 6 meV, so r²SCAN then relaxed the other. Longer repeats and other packings weren't searched, so it needn't be the lowest form, and a real film might reconstruct or break up. r²SCAN's relaxation has 0.1 eV of smearing, and k-points that span 40 Å or more. With those it also tried a start with parallel moments and one with mixed signs. The cell is 0.015 eV lower with moments, so it was relaxed again with them. r²SCAN's final run at that structure had a largest moment of 0.08 μB and a conductance along [11-20] of 0.362 per fΩ m². It started from the relaxation's moments on the atoms, which needn't restart the relaxation's state. Another start ended 4 meV lower, with a largest moment of 0.21 μB and a conductance along [11-20] of 0.277 per fΩ m². We then relaxed it once more, from that other start, with the final run's settings, and with each stage taking the last one's density. It then lay 4 meV below the first of those two states. The results are all at this last structure, where the other methods start from its moments, and take a start from larger ones only if it ends over 3 meV lower. Another magnetic order may be lower still.", "tests": "Our sums gave free electrons' exact conductance within 1% in one, two and three dimensions, but they can miscount at a node or a small gap, usually upwards, unless the mesh there is very fine. Several metals' bulk conductances are within about 1% of those that a second code, our DFT code, gave by another method, and CoSi's and CuAl2's within 3%. A finer mesh moved most tested bulks' by at most about 1%. In seven films, of Cu, Ru, Mo, NiAl, MoP, CoSi and NbAs, a cutoff of 600 eV, 5 Å more vacuum, denser k-points or a finer mesh for the bands moved r²SCAN's conductance by at most 1.1%, its excess energy by 0.4% and its work function by 0.03 eV (0.7%). ", "lab_check": "The conductance hasn't been checked against measurements. The work functions missed our check, on 24 clean faces of ten elements, in films of 1.5 nm or more, against Derry, Kern and Worth's recommended values (as arXiv:1902.07811 quotes them). On average r²SCAN's were 0.28 eV (5.9%) off, PBEsol's 0.20 eV (4.2%) and RPBE's 0.41 eV (8.7%), mostly too low, where our mark was 5%. Their changes between faces were 38 to 43% off, against a mark of 35%, though about 89% had the right sign.", "doubts": ["Some of these results are doubtful; see the notes after them."], "results": {"r²SCAN": {"ballistic_conductance_along": {"[11-20]": {"in_quanta_of_2e2_over_h_per_nm_of_width": 6.67, "per_area_of_the_cross_section_per_fOhm_m2": 0.276, "the_bulk's_per_fOhm_m2": 0.0358, "over_the_bulk's": 7.71, "quanta_with_the_chemical_potential_shifted_by_eV": {"-0.2": 9.97, "-0.1": 8.14, "+0.1": 5.87, "+0.2": 5.32}, "percent_in_the_up_spin": 19, "conductivity_over_the_bulk's_if_all_states_had_one_lifetime": 7.64}, "[1-100]": {"in_quanta_of_2e2_over_h_per_nm_of_width": 6.5, "per_area_of_the_cross_section_per_fOhm_m2": 0.268, "the_bulk's_per_fOhm_m2": 0.0358, "over_the_bulk's": 7.5, "quanta_with_the_chemical_potential_shifted_by_eV": {"-0.2": 9.96, "-0.1": 8.05, "+0.1": 5.77, "+0.2": 5.27}, "percent_in_the_up_spin": 19, "conductivity_over_the_bulk's_if_all_states_had_one_lifetime": 7.64}}, "density_of_states_at_the_chemical_potential_per_eV_and_atom_of_the_conductor": 0.196, "the_bulk's_density_of_states": 0.0277, "work_function_eV": 5.14, "excess_energy_eV_per_atom": 0.24, "excess_energy_per_nominal_surface_J_m2": 3.34, "moments_in_the_atoms'_spheres_muB": {"least": 0.0, "most": 0.21, "sum": 0.44}}, "PBEsol": {"lengths_scaled_by": 0.9952, "ballistic_conductance_along": {"[11-20]": {"in_quanta_of_2e2_over_h_per_nm_of_width": 8.82, "per_area_of_the_cross_section_per_fOhm_m2": 0.366, "the_bulk's_per_fOhm_m2": 0.0464, "over_the_bulk's": 7.89, "quanta_with_the_chemical_potential_shifted_by_eV": {"-0.2": 10.8, "-0.1": 10.3, "+0.1": 7.49, "+0.2": 6.25}, "conductivity_over_the_bulk's_if_all_states_had_one_lifetime": 7.28}, "[1-100]": {"in_quanta_of_2e2_over_h_per_nm_of_width": 8.78, "per_area_of_the_cross_section_per_fOhm_m2": 0.364, "the_bulk's_per_fOhm_m2": 0.0464, "over_the_bulk's": 7.86, "quanta_with_the_chemical_potential_shifted_by_eV": {"-0.2": 10.6, "-0.1": 10.2, "+0.1": 7.5, "+0.2": 6.26}, "conductivity_over_the_bulk's_if_all_states_had_one_lifetime": 7.28}}, "density_of_states_at_the_chemical_potential_per_eV_and_atom_of_the_conductor": 0.23, "the_bulk's_density_of_states": 0.0345, "work_function_eV": 5.17, "excess_energy_eV_per_atom": 0.242, "excess_energy_per_nominal_surface_J_m2": 3.41, "moments_in_the_atoms'_spheres_muB": "none"}, "RPBE": {"lengths_scaled_by": 1.0087, "ballistic_conductance_along": {"[11-20]": {"in_quanta_of_2e2_over_h_per_nm_of_width": 8.9, "per_area_of_the_cross_section_per_fOhm_m2": 0.364, "the_bulk's_per_fOhm_m2": 0.0413, "over_the_bulk's": 8.81, "quanta_with_the_chemical_potential_shifted_by_eV": {"-0.2": 11.4, "-0.1": 10.7, "+0.1": 7.24, "+0.2": 5.65}, "conductivity_over_the_bulk's_if_all_states_had_one_lifetime": 7.66}, "[1-100]": {"in_quanta_of_2e2_over_h_per_nm_of_width": 8.87, "per_area_of_the_cross_section_per_fOhm_m2": 0.363, "the_bulk's_per_fOhm_m2": 0.0413, "over_the_bulk's": 8.79, "quanta_with_the_chemical_potential_shifted_by_eV": {"-0.2": 11.4, "-0.1": 10.6, "+0.1": 7.26, "+0.2": 5.67}, "conductivity_over_the_bulk's_if_all_states_had_one_lifetime": 7.66}}, "density_of_states_at_the_chemical_potential_per_eV_and_atom_of_the_conductor": 0.268, "the_bulk's_density_of_states": 0.034, "work_function_eV": 4.95, "excess_energy_eV_per_atom": 0.216, "excess_energy_per_nominal_surface_J_m2": 2.96, "moments_in_the_atoms'_spheres_muB": "none"}, "PBEsol+SOC": {"lengths_scaled_by": 0.9952, "ballistic_conductance_along": {"[11-20]": {"in_quanta_of_2e2_over_h_per_nm_of_width": 8.37, "per_area_of_the_cross_section_per_fOhm_m2": 0.347, "the_bulk's_per_fOhm_m2": 0.019, "over_the_bulk's": 18.3, "quanta_with_the_chemical_potential_shifted_by_eV": {"-0.2": 10.2, "-0.1": 9.39, "+0.1": 6.89, "+0.2": 5.68}, "conductivity_over_the_bulk's_if_all_states_had_one_lifetime": 17.6}, "[1-100]": {"in_quanta_of_2e2_over_h_per_nm_of_width": 8.27, "per_area_of_the_cross_section_per_fOhm_m2": 0.343, "the_bulk's_per_fOhm_m2": 0.019, "over_the_bulk's": 18.1, "quanta_with_the_chemical_potential_shifted_by_eV": {"-0.2": 10.1, "-0.1": 9.26, "+0.1": 6.84, "+0.2": 5.67}, "conductivity_over_the_bulk's_if_all_states_had_one_lifetime": 17.6}}, "density_of_states_at_the_chemical_potential_per_eV_and_atom_of_the_conductor": 0.245, "the_bulk's_density_of_states": 0.0251}}, "agreement_on_the_conductance_per_area": {"[11-20]": {"range_across_methods_as_percent_of_their_mean": 27, "it_is": "above the bulk's in every method"}, "[1-100]": {"range_across_methods_as_percent_of_their_mean": 29, "it_is": "above the bulk's in every method"}}, "inside_the_film": {"about": "In r²SCAN. The shares of the conductance along [11-20] weigh each state by its projections on the atoms' spheres, which favour d orbitals.", "layers": 13, "spacings_of_the_top_layers_in_the_bulk_and_here_A": [[1.443, 1.469], [1.443, 1.416], [1.443, 1.451]], "percent_of_the_conductance_by_layer_from_the_top": [["Ta", 41.1], ["N", 1.3], ["Ta", 4.1], ["N", 0.2], ["Ta", 2.2], ["N", 0.2], ["Ta", 2.0], ["N", 0.2], ["Ta", 2.2], ["N", 0.2], ["Ta", 4.1], ["N", 1.3], ["Ta", 41.1]]}, "structure_in_r²SCAN": {"repeat_A": [[2.9372, 0.0, 0.0], [1.4686, 2.5437, 0.0]], "currents'_directions": {"[11-20]": [1.0, 0.0, 0.0], "[1-100]": [0.0, -1.0, 0.0]}, "atoms_A": [["Ta", 0.0, 0.0, 7.48], ["N", 2.937, 1.696, 8.949], ["Ta", 0.0, 0.0, 10.365], ["N", 2.937, 1.696, 11.816], ["Ta", 0.0, 0.0, 13.26], ["N", 2.937, 1.696, 14.706], ["Ta", 0.0, 0.0, 16.15], ["N", 2.937, 1.696, 17.594], ["Ta", 0.0, 0.0, 19.04], ["N", 2.937, 1.696, 20.484], ["Ta", 0.0, 0.0, 21.935], ["N", 2.937, 1.696, 23.351], ["Ta", 0.0, 0.0, 24.82]], "their_moments_muB": [0.21, 0.01, 0.0, 0.0, 0.0, 0.0, 0.0, 0.0, 0.0, 0.0, 0.0, 0.01, 0.21]}, "notes_on_the_results": {"doubts": ["It has moments in r²SCAN, unlike the bulk in these runs. r²SCAN tends to overestimate a metal's moments, so they may be too large or spurious.", "The methods differ by over half on the largest moment, which is part of their spread.", "In r²SCAN two starts ended in different states of the spins, and this is the lowest that we found."]}, "run_times": ["r²SCAN relaxation of a bulk crystal, in VASP, 4 runs (1 to 2 atoms): 11 to 44 s each on 16 vCPUs (AMD EPYC, Intel Xeon).", "r²SCAN bands of a bulk crystal, in VASP (2 atoms): 494 s on 16 vCPUs (AMD EPYC).", "PBEsol relaxation of a bulk crystal, in VASP, 4 runs (1 to 2 atoms): 5 to 15 s each on 16 vCPUs (AMD EPYC, Intel Xeon).", "PBEsol bands of a bulk crystal, in VASP (2 atoms): 133 s on 16 vCPUs (Intel Xeon).", "RPBE relaxation of a bulk crystal, in VASP, 4 runs (1 to 2 atoms): 8 to 30 s each on 16 vCPUs (AMD EPYC).", "RPBE bands of a bulk crystal, in VASP (2 atoms): 160 s on 16 vCPUs (AMD EPYC).", "PBEsol bands with spin–orbit coupling of a bulk crystal, in VASP (2 atoms): 772 s on 16 vCPUs (AMD EPYC).", "PBEsol relaxation of a film, in VASP, 2 runs (13 atoms): 226 to 787 s each on 16 vCPUs (AMD EPYC).", "r²SCAN relaxation of a film, in VASP, 2 runs (13 atoms): 405 to 606 s each on 16 vCPUs (AMD EPYC, Intel Xeon).", "r²SCAN single point of a film, in VASP, 3 runs (13 atoms): 679 to 906 s each on 16 vCPUs (AMD EPYC, Intel Xeon).", "r²SCAN bands of a film, in VASP, 2 runs (13 atoms): 1,551 to 2,193 s each on 16 vCPUs (AMD EPYC, Intel Xeon).", "r²SCAN single point of a bulk crystal, in VASP, 2 runs (1 to 2 atoms): 32 to 65 s each on 16 vCPUs (Intel Xeon).", "PBEsol bands of a film, in VASP, 2 runs (13 atoms): 2,081 to 2,609 s each on 16 vCPUs (AMD EPYC, Intel Xeon).", "PBEsol single point of a film, in VASP, 2 runs (13 atoms): 320 to 380 s each on 16 vCPUs (AMD EPYC).", "PBEsol single point of a bulk crystal, in VASP, 2 runs (1 to 2 atoms): 11 to 13 s each on 16 vCPUs (AMD EPYC).", "RPBE bands of a film, in VASP, 2 runs (13 atoms): 2,249 to 2,779 s each on 16 vCPUs (AMD EPYC, Intel Xeon).", "RPBE single point of a film, in VASP, 2 runs (13 atoms): 255 to 290 s each on 16 vCPUs (AMD EPYC, Intel Xeon).", "RPBE single point of a bulk crystal, in VASP, 2 runs (1 to 2 atoms): 8 to 24 s each on 16 vCPUs (AMD EPYC).", "PBEsol bands with spin–orbit coupling of a film, in VASP, 2 runs (13 atoms): 1,120 to 1,333 s each on 16 vCPUs (AMD EPYC, Intel Xeon).", "r²SCAN relaxation and then bands of a film, in VASP (13 atoms): 2,245 s on 16 vCPUs (Intel Xeon)."]}